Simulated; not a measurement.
{"formula": "Ti3Mo2Au", "space_group": "P4/mmm", "property": "electric field gradients and quadrupole couplings", "method": {"name": "r²SCAN", "program": "dft", "known_error": "These runs use's own PAW data, which differ from the ground state's."}, "notes": ["The gradients are for atoms at rest. Vzz is the tensor's principal value of largest size. A coupling is the size of eQVzz/h, for the isotope's tabulated quadrupole moment Q (Stone, IAEA, INDC(NDS)-0833, 2021). A site's number counts its element's sites in the structure's order.", "Spin–orbit coupling is left out, which can move the gradients at and beside Au. In our tests it moved some heavy elements' by next to nothing, and Bi's in Bi₂Se₃ by over half."], "caution": "Some of these results are doubtful; see the notes after them.", "values": {"sites": {"Ti1": {"Vzz_1e21_V_per_m2": -0.61, "asymmetry": 0.0, "isotope": "49Ti", "quadrupole_coupling_size_MHz": 3.62, "highest_NQR_line_MHz": 0.775}, "Ti2": {"Vzz_1e21_V_per_m2": 2.44, "asymmetry": 0.0, "isotope": "49Ti", "quadrupole_coupling_size_MHz": 14.6, "highest_NQR_line_MHz": 3.12}, "Mo": {"Vzz_1e21_V_per_m2": 5.09, "asymmetry": 0.0, "isotope": "95Mo", "quadrupole_coupling_size_MHz": 2.71, "highest_NQR_line_MHz": 0.812}, "Au": {"Vzz_1e21_V_per_m2": -28.6, "asymmetry": 0.0, "Vzz_axis": "along c (towards a neighbouring Mo)", "isotope": "197Au", "quadrupole_coupling_size_MHz": 378, "highest_NQR_line_MHz": 189}}}, "structure": {"cell": {"a": 3.204, "c": 9.413}, "sites": [["Ti", "1a", 0, 0, 0], ["Ti", "2g", 0, 0, 0.3178], ["Mo", "2h", 0.5, 0.5, 0.1686], ["Au", "1d", 0.5, 0.5, 0.5]], "relaxed_in": "r²SCAN", "starting_structure": "a calculated one from the Alexandria database"}, "ground_state": {"method": "r²SCAN", "program": "dft", "energy_above_hull_meV_per_atom": 43, "magnetic_order": "none"}, "notes_on_the_results": {"notes": ["By Löwdin's projections in the DFT code, Au's d orbitals hold 9.57 electrons, and dxy + dx²−y² − (dxz + dyz)/2 − dz² is +0.05, with z along the axis of Vzz. These counts move charge from anions to cations, so they compare only between sites with like neighbours, and to about 0.03 electron. A positive imbalance makes Vzz more positive, but uneven p orbitals, which aren't counted, often outweigh it.", "The gradient at Au is less sure than the known error says. Those of linear gold(I) were 11 to 38% too small, and those of square-planar gold(III) up to 1.9 mm/s off, most of all where the measured one is near zero.", "At Ti1, Ti2 and Mo, a coarser mesh of k-points may change the gradient by up to a quarter, or by 0.04 × 10²¹ V/m² where it is small."]}, "run_times": {"this_property": ["r²SCAN single point with electric field gradients (6 atoms, 3,888 k-points): 63 s on 4 vCPUs (Intel Xeon).", "r²SCAN single point with electric field gradients on a coarser k-mesh as a check (6 atoms, 1,960 k-points): 22 s on 4 vCPUs (Intel Xeon).", "r²SCAN single point (6 atoms, 968 k-points): 16 s on 4 vCPUs (AMD EPYC).", "Together these used 6.7 vCPU-minutes."]}}